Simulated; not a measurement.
{"formula": "Y2ZnMnO6", "space_group": "P2_1/c", "property": "electronic permittivity and Born charges", "method": {"name": "HSE06 perturbation theory, with the ions held, on the structure from r²SCAN+U (U = 1.7 eV on Mn), in its magnetic order", "program": "dft", "known_error": "In our tests of HSE06 on 15 magnetic insulators, beside four in which it gave no value or didn't finish, the electronic permittivity was typically 6% from the measured one, and no crystal's mean error was much over 10%, except in two compounds of Eu, whose values were 20 and 51% too high."}, "notes": ["The indices and the reflectance, at normal incidence, hold well below the gap and above the vibrations, and the polarisability is by Clausius and Mossotti's relation. A single permittivity is a mean over directions, and the single index and the reflectance follow from the mean electronic permittivity. The principal indices are listed lowest first, and the birefringence is their spread.", "Tensors have x along a and y in the plane of a and b, and a Born tensor is that of the atom at its site's listed position, with a row for each direction of the field. An element's sites are numbered in the structure's order.", "The structure's stability wasn't tested in HSE06.", "The remaining notes are on the crystal's structure and ground state.", "In our tests on oxides, the gap in r²SCAN with a U missed measured ones by 0.5 eV on average, and was about as often too wide as too narrow.", "r²SCAN+U can choose the wrong magnetic order, or give one to a crystal that really has none."], "values": {"electronic_permittivity": 4.95, "refractive_index": 2.23, "principal_refractive_indices": [2.196, 2.231, 2.248], "birefringence": 0.052, "reflectance_below_the_gap": 0.144, "electronic_polarisability_Å3_per_formula_unit": 14.9, "electronic_permittivity_tensor": [[4.95, 0, 0.06], [0, 5.05, 0], [0.06, 0, 4.85]], "born_charges_e": [{"site": "Y", "mean": 3.86, "tensor": [[3.97, 0.21, 0.22], [0.24, 3.94, 0.13], [-0.1, 0.42, 3.67]]}, {"site": "Zn", "mean": 2.8, "tensor": [[2.7, 0.27, -0.32], [-0.24, 2.93, 0.04], [0.34, 0.12, 2.77]]}, {"site": "Mn", "mean": 4.03, "tensor": [[3.99, 0.26, 0.22], [0.06, 4.09, -0.16], [-0.1, -0.03, 4.01]]}, {"site": "O1", "mean": -2.41, "tensor": [[-2.85, 0.5, -0.18], [0.57, -2.38, 0.17], [-0.2, 0.01, -1.99]]}, {"site": "O2", "mean": -2.45, "tensor": [[-2.19, -0.62, -0.39], [-0.5, -3.18, -0.53], [-0.31, -0.42, -1.97]]}, {"site": "O3", "mean": -2.42, "tensor": [[-2.27, 0.26, 0.4], [0.36, -1.89, 0.27], [0.49, 0.24, -3.1]]}]}, "structure": {"cell": {"a": 5.246, "b": 5.579, "c": 9.141, "beta": 124.71}, "sites": [["Y", "4e", 0.2298, 0.0713, 0.7487], ["Zn", "2a", 0, 0, 0], ["Mn", "2d", 0.5, 0, 0.5], ["O", "4e", 0.1518, 0.184, 0.4478], ["O", "4e", 0.2627, 0.7095, 0.4416], ["O", "4e", 0.3685, 0.0381, 0.2599]], "relaxed_in": "r²SCAN+U (U = 1.7 eV on Mn)", "starting_structure": "a calculated one from the Alexandria database"}, "ground_state": {"method": "r²SCAN+U", "program": "dft", "energy_above_hull_meV_per_atom": 0, "magnetic_order": "ferromagnetic"}, "run_times": {"this_property": ["HSE06 single point (20 atoms, 24 k-points, spin-polarised): 45 s on 16 vCPUs (Intel Xeon).", "HSE06 DFPT permittivity and Born charges with their ground state (20 atoms, 24 k-points, further k-points of its own for the field's response, spin-polarised): 5.9 min on 32 vCPUs (Intel Xeon).", "Together these used 3.3 vCPU-hours."]}}